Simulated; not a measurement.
{"material": "amorphous SiO₂/largely crystalline HfO₂ with an oxide layer of 50% Mo and 50% Pm", "family": "dipole layers between amorphous silica and largely crystalline hafnia", "design": {"dopant": "Mo", "codopant": "Pm", "share": 50}, "added_cations_1e14_per_cm2": {"Mo": 3.63, "Pm": 3.63}, "method": "Learned potentials made this structure. NEP89 quenched the two films, and PET-MAD relaxed them, and then, with every mass set to 25 u, melted the middle of the stack at 5000 K, held it at 3200 K for 4.5 ps, cooled it to 1400 K in 9 ps and then to 100 K, and relaxed it. r²SCAN in our DFT code at 500 eV (PAW, Γ point, dipole correction) then relaxed it for up to 12 steps, towards 0.12 eV/Å. Atoms tagged 0 stayed where the potentials put them, and those tagged 2 moved as one body. The undoped stacks' and crystalline oxides' values were calculated beforehand in our DFT code, with the same PAW files. A threshold shift is the vacuum step of a blank, which is the same stack with a layer of HfO₂, less this stack's. The learned potential is poor for open 4f shells, so it melted La in place of Pm, and only the DFT relaxation tells the two apart. There Pm is trivalent, with its 4f electrons held in the core, so their levels are left out of the gap.", "check_against_measurements": "This method missed its check: for six elements, differences between mean shifts were 0.32 V off, where 0.25 was allowed and predicting no change gives 0.44. That supports a large change's direction, and not its size. The other quantities are unchecked. No measured shift was compared for Mo. No measured shift was compared for Pm.", "limits": "There is no silicon channel, gate metal or fixed charge, and the layer was put at the interface by hand. The potentials have no explicit long-range electrostatics. PET-MAD's energies favour large dipoles more than r²SCAN's do, so it probably exaggerates differences between layers. The slab's free faces can set its gap. The melt's height is fixed by an assumed volume for each oxide, which the added thickness mostly repeats.", "note": "This is one small glass. Its step scatters from glass to glass by 0.6 to 1.2 V, depending on the layer, so only the mean of many is a prediction. A state's shares are as our DFT code divides it among the atoms, and another division would give other shares.", "caution": "Some of these results are doubtful; see the notes after them.", "zero_of_the_shifts": "The blank only adds HfO₂ to HfO₂, which should shift nothing, yet its vacuum step lies 0.26 ± 0.05 V from that of the stack with no layer, for an unknown cause. So the zero of these shifts is unsure by about that much, and those from the blank were mostly more negative than the measured ones.", "threshold_shift_of_all_cells_V": {"mean": -0.366, "standard_error": 0.074, "cells": 124, "mean_from_the_stack_with_no_layer": -0.095}, "r2SCAN": {"vacuum_step_hafnia_less_silica_eV": 0.269, "slab_gap_eV": 1.813, "highest_filled_state_shares": {"Si": 0.0, "O": 0.96, "Hf": 0.04, "Mo": 0.0, "Pm": 0.0}, "lowest_empty_state_shares": {"Si": 0.01, "O": 0.42, "Hf": 0.0, "Mo": 0.56, "Pm": 0.01}, "threshold_shift_V": -2.411, "largest_force_left_eV_per_angstrom": 0.944, "dopants": {"Mo": {"effective_coordination_number": 4.03, "oxygen_bond_angstrom": 1.788, "share_of_its_oxygens_on_Si": 0.17, "share_of_its_oxygens_on_Hf": 0.44}, "Pm": {"effective_coordination_number": 5.85, "oxygen_bond_angstrom": 2.393, "share_of_its_oxygens_on_Si": 0.37, "share_of_its_oxygens_on_Hf": 0.42}}, "Si_O_Si_bridges": 44, "oxygens_on_one_Si": 8, "O_O_bonds": 0}, "structure_from_the_learned_potentials": {"cell_angstrom": [10.5, 10.5, 30.0], "elements": "Si Si O O O Si O Si Si O O Si O O Si O O O O O O Si O O Si Si Si Si O O O Si O O O O Si O Si O O O O O Si O O O Si O O Si O Si O O Si O O O Si O Si O O O O O Si O Si O Hf O Hf O O O O O O O O O Hf Hf Hf Hf O O O O O O O Hf Hf Hf O O O O O Hf Hf O O O O Hf O Hf O O O Hf O Hf Hf O Hf O O Hf O O O O Hf Hf Hf O Hf O O O O O Hf O Hf O O O O O O Mo O O O O Mo O O O O O Pm Pm Pm O O Mo O O Mo O Pm O", "tags": "11010011101110000100101101000010011000100000001101111100010111110011101111111111112121212122211211222122222122221212212212121221212111212111122211111111111111111111111111", "positions_angstrom": [[7.753, 2.88, 14.033], [5.735, 7.513, 9.493], [6.332, 1.3, 5.199], [5.656, 6.312, 13.075], [5.314, 8.679, 8.406], [4.929, 1.329, 6.052], [3.155, 1.161, 12.216], [8.613, 4.925, 10.162], [0.93, 9.559, 10.603], [9.841, 3.925, 6.926], [7.362, 5.44, 11.057], [9.549, 7.179, 12.737], [5.496, 1.702, 11.384], [1.359, 10.039, 5.445], [8.41, 9.022, 7.393], [3.289, 8.158, 5.626], [5.456, 6.79, 6.422], [9.685, 6.014, 9.536], [3.045, 9.826, 7.638], [9.927, 9.384, 6.964], [4.419, 6.556, 9.991], [8.284, 3.799, 7.387], [3.004, 2.388, 10.049], [9.922, 10.078, 10.838], [10.483, 0.13, 6.091], [0.563, 6.592, 10.215], [7.74, 1.018, 5.973], [6.879, 6.454, 7.117], [4.402, 2.863, 6.133], [0.426, 1.409, 6.961], [1.467, 0.356, 9.72], [3.821, 6.833, 6.405], [3.861, 0.31, 5.362], [5.211, 0.075, 15.951], [9.305, 2.798, 13.451], [8.003, 7.577, 6.788], [0.567, 2.962, 7.352], [3.082, 6.84, 7.883], [1.385, 1.95, 9.979], [7.867, 2.301, 6.96], [8.279, 9.181, 8.985], [9.19, 0.723, 5.219], [6.716, 6.516, 8.736], [3.444, 5.372, 5.778], [4.472, 10.071, 8.412], [1.948, 3.514, 6.778], [1.829, 9.253, 11.915], [4.194, 10.462, 9.985], [2.856, 9.693, 6.008], [6.902, 4.03, 13.267], [9.534, 4.059, 11.179], [3.314, 5.78, 9.046], [6.163, 8.234, 10.818], [10.303, 3.26, 12.292], [8.104, 3.951, 8.979], [0.556, 2.949, 8.97], [3.469, 4.04, 6.728], [8.456, 6.091, 13.3], [7.447, 10.14, 6.755], [8.696, 8.113, 11.691], [7.025, 5.544, 12.672], [7.474, 0.011, 11.286], [4.022, 1.357, 10.833], [0.721, 2.12, 11.496], [3.98, 4.497, 8.233], [5.157, 0.792, 7.586], [1.91, 5.667, 9.879], [0.271, 6.533, 11.813], [6.42, 0.66, 12.321], [7.414, 4.981, 6.692], [8.463, 9.381, 10.656], [0.88, 8.128, 9.762], [6.064, 6.918, 17.978], [5.87, 2.496, 18.074], [4.789, 3.716, 19.551], [6.201, 5.014, 18.901], [5.126, 7.813, 16.214], [9.17, 9.226, 18.271], [2.967, 2.773, 18.961], [0.613, 6.959, 18.084], [3.997, 0.103, 18.692], [9.943, 9.955, 15.584], [2.408, 9.534, 24.793], [10.365, 4.842, 20.105], [2.406, 2.85, 23.267], [9.671, 6.467, 19.376], [5.905, 8.099, 23.273], [5.798, 0.425, 18.011], [4.156, 6.696, 22.787], [7.09, 1.475, 13.543], [9.407, 9.531, 24.797], [7.655, 9.218, 22.98], [2.405, 1.474, 24.74], [9.593, 8.11, 20.82], [1.369, 9.422, 19.149], [4.158, 0.185, 24.364], [4.077, 7.141, 20.734], [10.354, 2.969, 19.488], [2.406, 6.725, 24.742], [0.656, 9.218, 22.977], [0.659, 6.697, 22.786], [9.01, 0.05, 20.665], [0.656, 3.968, 22.974], [5.906, 2.851, 23.267], [7.657, 0.184, 24.366], [2.404, 4.283, 24.794], [7.654, 6.698, 22.786], [2.127, 4.466, 15.61], [4.155, 1.447, 22.783], [7.656, 5.434, 24.366], [0.658, 1.446, 22.781], [9.406, 2.85, 23.267], [8.942, 5.291, 17.633], [5.907, 4.279, 24.796], [7.112, 8.858, 14.734], [4.156, 5.434, 24.368], [7.657, 1.446, 22.782], [7.344, 3.981, 17.442], [0.657, 5.434, 24.365], [9.407, 6.721, 24.74], [0.39, 9.936, 20.828], [4.156, 3.968, 22.979], [5.96, 2.867, 21.008], [9.406, 8.1, 23.271], [4.086, 7.347, 18.634], [4.159, 9.221, 22.976], [9.406, 1.47, 24.736], [6.666, 0.302, 19.848], [2.407, 8.101, 23.27], [2.181, 0.701, 18.374], [0.657, 0.185, 24.363], [9.415, 2.666, 21.22], [7.677, 1.816, 20.67], [1.044, 1.274, 20.064], [5.906, 9.528, 24.801], [3.889, 5.219, 20.422], [9.407, 4.281, 24.794], [7.74, 7.062, 19.212], [7.6, 8.932, 20.076], [0.847, 3.927, 17.775], [2.3, 8.047, 17.815], [5.907, 1.468, 24.734], [7.657, 3.968, 22.977], [5.903, 6.72, 24.742], [1.612, 1.373, 14.395], [7.726, 0.673, 16.945], [8.428, 2.767, 18.905], [2.518, 3.561, 17.166], [6.47, 8.932, 18.245], [10.333, 7.61, 14.083], [7.805, 3.188, 15.605], [2.442, 8.116, 21.152], [2.359, 2.448, 13.303], [2.153, 9.74, 16.777], [3.979, 4.597, 17.419], [2.134, 7.163, 15.987], [5.43, 10.042, 13.002], [1.126, 3.897, 13.062], [4.152, 8.273, 11.914], [1.503, 9.19, 14.582], [4.336, 5.795, 15.162], [3.728, 3.233, 13.968], [3.864, 8.334, 14.135], [5.462, 9.142, 14.965], [0.028, 1.285, 17.724], [5.898, 8.108, 21.032], [9.346, 0.04, 17.121], [6.343, 5.578, 16.434], [0.124, 5.794, 16.036], [2.692, 1.899, 16.617]]}, "structure_after_r2SCAN": {"cell_angstrom": [10.5, 10.5, 30.0], "elements": "Si Si O O O Si O Si Si O O Si O O Si O O O O O O Si O O Si Si Si Si O O O Si O O O O Si O Si O O O O O Si O O O Si O O Si O Si O O Si O O O Si O Si O O O O O Si O Si O Hf O Hf O O O O O O O O O Hf Hf Hf Hf O O O O O O O Hf Hf Hf O O O O O Hf Hf O O O O Hf O Hf O O O Hf O Hf Hf O Hf O O Hf O O O O Hf Hf Hf O Hf O O O O O Hf O Hf O O O O O O Mo O O O O Mo O O O O O Pm Pm Pm O O Mo O O Mo O Pm O", "tags": "11010011101110000100101101000010011000100000001101111100010111110011101111111111112121212122211211222122222122221212212212121221212111212111122211111111111111111111111111", "positions_angstrom": [[7.741, 2.92, 13.819], [5.754, 7.522, 9.512], [6.332, 1.3, 5.199], [5.657, 6.414, 13.024], [5.314, 8.679, 8.406], [4.929, 1.329, 6.052], [3.299, 1.328, 12.071], [8.644, 4.955, 10.146], [0.973, 9.578, 10.526], [9.841, 3.925, 6.926], [7.439, 5.576, 11.022], [9.6, 7.286, 12.793], [5.598, 1.826, 11.041], [1.359, 10.039, 5.445], [8.41, 9.022, 7.393], [3.289, 8.158, 5.626], [5.456, 6.79, 6.422], [9.715, 6.033, 9.503], [3.045, 9.826, 7.638], [9.927, 9.384, 6.964], [4.41, 6.595, 10.003], [8.284, 3.799, 7.387], [3.027, 2.393, 9.84], [9.98, 10.136, 10.758], [10.483, 0.13, 6.091], [0.567, 6.621, 10.218], [7.74, 1.018, 5.973], [6.879, 6.454, 7.117], [4.402, 2.863, 6.133], [0.426, 1.409, 6.961], [1.495, 0.357, 9.611], [3.821, 6.833, 6.405], [3.861, 0.31, 5.362], [5.239, 0.379, 15.624], [9.293, 2.724, 13.3], [8.003, 7.577, 6.788], [0.567, 2.962, 7.352], [3.082, 6.84, 7.883], [1.42, 1.937, 9.914], [7.867, 2.301, 6.96], [8.279, 9.181, 8.985], [9.19, 0.723, 5.219], [6.716, 6.516, 8.736], [3.444, 5.372, 5.778], [4.472, 10.071, 8.412], [1.948, 3.514, 6.778], [1.922, 9.296, 11.794], [4.192, 10.461, 9.968], [2.856, 9.693, 6.008], [6.97, 4.126, 13.078], [9.604, 4.098, 11.129], [3.319, 5.793, 9.06], [6.178, 8.265, 10.814], [10.339, 3.244, 12.229], [8.104, 3.951, 8.979], [0.556, 2.949, 8.97], [3.469, 4.04, 6.728], [8.448, 6.248, 13.301], [7.447, 10.14, 6.755], [8.764, 8.231, 11.731], [7.05, 5.678, 12.634], [7.528, 0.086, 11.127], [4.084, 1.457, 10.664], [0.803, 2.138, 11.431], [3.98, 4.497, 8.233], [5.157, 0.792, 7.586], [1.916, 5.684, 9.891], [0.275, 6.608, 11.817], [6.427, 0.785, 12.055], [7.414, 4.981, 6.692], [8.527, 9.425, 10.632], [0.886, 8.139, 9.707], [6.246, 7.186, 17.659], [5.89, 2.596, 17.786], [4.909, 3.941, 19.128], [6.302, 5.303, 18.578], [5.41, 8.15, 15.926], [9.527, 9.323, 17.716], [3.297, 2.838, 18.426], [0.856, 7.382, 18.232], [3.746, -0.037, 18.095], [9.908, 10.43, 15.088], [2.373, 9.913, 24.378], [10.08, 5.337, 20.083], [2.371, 3.229, 22.852], [9.823, 7.137, 19.472], [5.87, 8.478, 22.858], [5.679, 0.582, 17.752], [4.121, 7.074, 22.372], [7.008, 1.574, 13.31], [9.372, 9.909, 24.382], [7.621, 9.596, 22.565], [2.37, 1.853, 24.324], [9.267, 8.494, 20.743], [1.354, 10.229, 19.398], [4.123, 0.563, 23.949], [4.161, 7.116, 20.306], [10.097, 3.746, 18.984], [2.372, 7.103, 24.327], [0.621, 9.596, 22.562], [0.624, 7.075, 22.371], [8.835, 0.421, 20.058], [0.621, 4.346, 22.559], [5.871, 3.23, 22.852], [7.622, 0.562, 23.95], [2.369, 4.661, 24.379], [7.62, 7.076, 22.371], [2.208, 5.024, 15.394], [4.12, 1.825, 22.368], [7.622, 5.813, 23.951], [0.624, 1.824, 22.366], [9.372, 3.228, 22.852], [9.268, 4.998, 17.286], [5.873, 4.657, 24.381], [7.221, 9.272, 14.343], [4.121, 5.813, 23.953], [7.623, 1.824, 22.368], [7.398, 4.215, 17.043], [0.622, 5.812, 23.95], [9.372, 7.1, 24.325], [0.224, 11.308, 20.605], [4.122, 4.347, 22.564], [5.935, 3.201, 20.679], [9.372, 8.478, 22.856], [4.289, 7.528, 18.276], [4.125, 9.599, 22.561], [9.372, 1.848, 24.321], [6.361, 0.538, 19.688], [2.373, 8.479, 22.855], [2.048, 1.191, 18.063], [0.622, 0.563, 23.948], [9.432, 2.824, 20.774], [7.575, 2.078, 20.222], [1.077, 2.31, 19.616], [5.871, 9.907, 24.386], [3.722, 5.242, 19.976], [9.372, 4.659, 24.379], [7.973, 7.378, 18.763], [7.458, 9.232, 19.827], [1.303, 4.534, 17.83], [2.453, 8.674, 18.11], [5.873, 1.847, 24.319], [7.622, 4.347, 22.562], [5.869, 7.098, 24.327], [1.736, 1.206, 14.173], [7.748, 0.75, 16.888], [8.223, 3.094, 18.604], [2.657, 3.926, 16.828], [6.54, 9.219, 18.002], [10.439, 7.694, 14.129], [7.723, 3.166, 15.379], [2.577, 8.177, 20.367], [2.4, 2.464, 13.234], [1.558, 10.07, 16.822], [4.28, 4.709, 16.93], [2.42, 7.707, 16.151], [5.368, 10.213, 12.692], [1.127, 3.868, 13.055], [4.137, 8.452, 11.804], [1.525, 9.342, 14.679], [4.375, 6.263, 15.081], [3.686, 3.262, 14.01], [3.906, 8.545, 13.979], [5.566, 9.442, 14.654], [-0.062, 1.675, 17.466], [5.885, 8.29, 20.668], [9.448, 0.282, 16.758], [6.538, 5.908, 16.101], [0.463, 6.313, 16.223], [2.329, 2.295, 16.247]]}, "notes_on_the_results": {"known_limit": "Where our DFT code holds a lanthanide's 4f shell in the core, it uses pslibrary's PAW files with an added f projector. That projector was set by agreement with VASP, so a repeat in VASP isn't wholly independent. "}, "run_times": ["melt and quench of 2 cells with the learned potential PET-MAD, 64 runs (170 atoms): 2,472 to 7,018 s each on 4 vCPUs (AMD EPYC, Intel Xeon).", "r²SCAN relaxation in our DFT code, 126 runs (170 atoms): 130 to 1,284 s each on 16 vCPUs (AMD EPYC, Intel Xeon).", "HSE06 single point in our DFT code, 4 runs (170 atoms): 498 to 1,972 s each on 16 vCPUs (AMD EPYC, Intel Xeon)."]}